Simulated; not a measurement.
{"subject": "Diffusion of one Mg adatom on bare TaC(100)", "series": ["Adatoms on bare TaC(100), in which the adatom changes", "Mg adatoms on bare faces of compounds and semiconductors, in which the substrate changes"], "substrate": "The cell has Ta₃₆C₃₆ and one adatom, in 9.45 × 9.45 Å at 90°, and is 22.2 Å high. The slab was cut from the bulk crystal, with 4 atomic layers. The lowest 2 are held at the bulk's places. Its lattice constants are r²SCAN+rVV10's. The clean slab was relaxed in each semilocal method, also from one random shake, which found nothing lower by over 0.02 eV.", "method": {"r²SCAN+rVV10": "Plane-wave PAW in the DFT code, with a cutoff of 450 eV (the middle of a smooth one), 4 × 4 k-points shifted off Γ, Gaussian smearing of 0.15 eV extrapolated to zero, and a dipole correction. Sites and saddles were run without spin, unless a test of each found a lower magnetic state. Each site and saddle is converged to 0.03 eV/Å on DFT's own forces, and each saddle's DFT curvature along its path is negative or nearly zero, unless a doubt says otherwise. Forces had an SCF tolerance of 1e-6 eV an atom, which is looser than the default. Each energy had the default, and the program's search for lower electronic states.", "rev-vdW-DF2": "Converged in the same way in the same cell, with a cutoff of 420 eV. Its points began at r²SCAN+rVV10's, and it had no search of its own for other sites or paths.", "RPBE": "Converged in the same way in the same cell, with a cutoff of 420 eV. Its points began at r²SCAN+rVV10's, and it had no search of its own for other sites or paths.", "search": "The learned potential PET-MAD-S v1.6.0, corrected to this case's 14 r²SCAN+rVV10 points, proposed the structures. From 6 unlike places it found 1 site and traced 1 path between sites. Exchange with the surface's atoms isn't covered. Every energy here is DFT's, but which sites a saddle joins, and the stability of each point in other directions, rest on that corrected potential.", "left_out": "The energies have no zero-point or thermal part, and no spin–orbit coupling. The cell is neutral, and the surface has no defects but those named."}, "known_errors": ["Against 87 measured barriers on flat faces, mostly of metals, r²SCAN+rVV10's median error is 26% (0.08 eV), more often too high than too low, which misses our mark of 20%. Between cases that share an adatom or a substrate and differ by over 0.1 eV, it has the right order in 169 of 186 pairs, with a mean error of 47% of the mean difference. The measurements have errors too, and those of different laboratories sometimes differ severalfold. Only 9 of them aren't on metals (Ge(001), Si(001), TiO2(110), graphene), and there the median error is 31% (0.09 eV), or 26% in PBEsol.", "Against 26 measured adsorption energies of metal atoms, nearly all on metals, r²SCAN+rVV10's median error is 26% (0.53 eV; always guessing the measured median gives 15%), and it binds too strongly in 21. That misses our mark of 10%.", "A harder search from other starts, begun on another potential, was made for 19 random cases of this sort (4 slower ones, on the less symmetric faces above all, had not ended, and may do worse). It changed 1 of 18 barriers by over 0.03 eV (+0.12 eV), and 3 more had a value in only one of the searches. Rearranged structures are only met by chance, and it met one over 0.1 eV below the usual search's lowest in 4 of those cases. In one its lowest site was 0.1 eV (3%) lower.", "Thicker or wider slabs of this sort weren't tried with an adatom."], "meanings": "An adsorption energy is from the clean slab and the free atom, and is negative where the atom binds. A barrier for hopping is the highest saddle on the lowest route that was found from the adatom's lowest site to a copy of it, less that site's energy. A structure counts as rearranged, and not as a site, if an atom of the slab has left its place, or if the adatom lies over 2 Å below where it would touch the slab from above (by covalent radii).", "energies_eV": {"barrier for hopping, in the easiest direction": {"r²SCAN+rVV10": 0.272, "rev-vdW-DF2": 0.188, "RPBE": 0.187}, "adsorption energy": {"r²SCAN+rVV10": -1.255, "rev-vdW-DF2": -1.004, "RPBE": -0.663}}, "agreement_between_methods": ["The barrier for hopping spans 0.085 eV among these 3 methods, or 39% of their mean size.", "The adsorption energy spans 0.592 eV among these 3 methods, or 61% of their mean size.", "They agree on the sign of each energy that more than one of them gives."], "rates_per_second": {"about": "At 25, 100, 250 and 400 °C, for crossing one copy of that saddle from the site that its barrier counts from, by transition-state theory with no tunnelling or recrossing. Every method takes r²SCAN+rVV10's prefactors, which treat the adatom alone, on a held slab, as a quantum harmonic oscillator. The prefactors haven't been checked against measurements, and an error of 0.1 eV in a barrier changes a rate 49-fold at 25 °C and 5.6-fold at 400 °C.", "hopping, in the easiest direction": {"prefactor": "2.3e12, 2.3e12, 2.3e12, 2.3e12 (from vibrations of 2.7, 2.7 and 7.8 THz at the site, and 4.3 and 5.7 THz across the saddle)", "r²SCAN+rVV10": "5.9e7, 4.9e8, 5.5e9, 2.1e10", "rev-vdW-DF2": "1.5e9, 6.6e9, 3.5e10, 8.9e10", "RPBE": "1.6e9, 6.8e9, 3.6e10, 9.0e10", "fastest_over_slowest": "27, 14, 6.6, 4.3"}}, "routes_in_r²SCAN+rVV10": {"barrier for hopping, in the easiest direction": "Routes of this height span the whole plane. On the corrected potential one of them has 1 move, of 3.1 Å, and advances by (-3.1, 0.0) Å."}, "sites_and_saddles_in_r²SCAN+rVV10": {"lowest site": {"nearest_neighbours_A": "1 C at 2.18, 4 Ta at 3.20", "height_over_the_clean_slab's_outermost_atom_A": 2.15, "most_displaced_atom_of_the_slab": "Ta, by 0.08 Å", "adatom's_Bader_charge_e": 0.77, "adatom's_Hirshfeld_moment_muB": 0.0, "change_in_the_work_function_eV": 0.24, "atoms_around_the_adatom_A": "Mg 0.00 0.00 0.00; C 0.00 0.00 -2.18; Ta 1.58 -1.58 -2.28; Ta 1.58 1.58 -2.28; Ta -1.59 -1.58 -2.28; Ta -1.58 1.58 -2.28; C 3.16 0.00 -2.16; C 0.00 -3.16 -2.16; C 0.00 3.16 -2.16; C -3.17 0.00 -2.16"}, "saddle of the hop": {"energy_over_the_lowest_site_eV": 0.272, "nearest_neighbours_A": "2 C at 2.71, 2 Ta at 2.90", "height_over_the_clean_slab's_outermost_atom_A": 2.25, "most_displaced_atom_of_the_slab": "Ta, by 0.06 Å", "adatom's_Bader_charge_e": 0.75, "adatom's_Hirshfeld_moment_muB": 0.0, "change_in_the_work_function_eV": 0.05, "adatom's_rough_share_of_the_motion_along_the_path": 0.98, "atoms_around_the_adatom_A": "Mg 0.00 0.00 0.00; C -1.58 0.00 -2.20; C 1.59 0.00 -2.20; Ta 0.00 -1.62 -2.40; Ta 0.00 1.62 -2.40; C -1.58 -3.16 -2.26; C -1.58 3.16 -2.26; C 1.58 -3.16 -2.26; C 1.58 3.16 -2.26"}}, "clean_surface": {"work_function_eV": {"r²SCAN+rVV10": 3.59, "rev-vdW-DF2": 3.88, "RPBE": 3.41}, "top_layer's_d_band_centre_from_the_Fermi_level_eV": {"r²SCAN+rVV10": {"Ta": 0.7}}}, "free_atom": {"moment_muB": {"r²SCAN+rVV10": 0.0, "rev-vdW-DF2": 0.0, "RPBE": 0.0}}, "run_times": ["r²SCAN+rVV10 relaxation of a clean slab (72 atoms): 499 s on 16 vCPUs (AMD EPYC).", "search for sites and paths on the learned potential PET-MAD-S v1.6.0 (73 atoms): 47 s on 8 vCPUs (AMD EPYC).", "r²SCAN+rVV10 single points that steer the search in the DFT code, 2 runs (73 atoms): 14 to 20 s each on one H100.", "search for sites and paths on the learned potential PET-MAD-S v1.6.0, corrected to the DFT points so far, 2 runs (73 atoms): 224 to 285 s each on 8 vCPUs (AMD EPYC).", "r²SCAN+rVV10 points that settle a minimum, and its search for lower states, in the DFT code (73 atoms): 46 s on one H100.", "r²SCAN+rVV10 points that settle a saddle, and its search for lower states, in the DFT code (73 atoms): 59 s on one H100.", "r²SCAN+rVV10 single point of a clean slab, with the search for lower states, in the DFT code (72 atoms): 606 s on 16 vCPUs (Intel Xeon).", "r²SCAN+rVV10 states of a free atom in the DFT code (1 atoms): 36 s on 8 vCPUs (AMD EPYC).", "r²SCAN+rVV10 single points for the adatom's vibrations in the DFT code, 2 runs (73 atoms): 26 to 35 s each on one H100.", "rev-vdW-DF2 relaxation of a clean slab, 2 runs (72 atoms): 44 to 298 s each on 16 vCPUs (AMD EPYC).", "rev-vdW-DF2 single point of a clean slab, with the search for lower states, in the DFT code (72 atoms): 289 s on 16 vCPUs (AMD EPYC).", "rev-vdW-DF2 states of a free atom in the DFT code (1 atoms): 15 s on 8 vCPUs (AMD EPYC).", "rev-vdW-DF2 points that settle a minimum, and its search for lower states, in the DFT code (73 atoms): 37 s on one H100.", "rev-vdW-DF2 points that settle a saddle, and its search for lower states, in the DFT code (73 atoms): 47 s on one H100.", "RPBE relaxation of a clean slab, 2 runs (72 atoms): 25 to 300 s each on 16 vCPUs (AMD EPYC).", "RPBE single point of a clean slab, with the search for lower states, in the DFT code (72 atoms): 260 s on 16 vCPUs (AMD EPYC).", "RPBE states of a free atom in the DFT code (1 atoms): 7 s on 8 vCPUs (AMD EPYC).", "RPBE points that settle a minimum, and its search for lower states, in the DFT code (73 atoms): 58 s on one H100.", "RPBE points that settle a saddle, and its search for lower states, in the DFT code (73 atoms): 52 s on one H100."]}